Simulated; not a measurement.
{"formula": "AuSCl", "space_group": "P-1", "property": "effective masses", "method": {"name": "r²SCAN+rVV10 without spin–orbit coupling or phonons, as the bare bands' conductivity masses, averaged over each edge's carriers at 300 K", "program": "The DFT code and BoltzTraP2 26.3.1"}, "notes": ["A carrier's mass is the harmonic mean over directions.", "The distance to the next band is the least at one k-point, among the states within 0.1 eV of the edge.", "Spin–orbit coupling on its heavy atoms can change the masses markedly.", "Coordinates of k are in the reciprocal axes of the conventional cell."], "caution": "Some of these results are doubtful; see the notes after them.", "values": {"electron_mass_mₑ": 0.31, "electron_masses_by_direction_mₑ": {"at 16° from the normal to the ac plane": 0.16, "at 18° from c": 0.33, "at 20° from [1−1−1]": 2.5}, "electron_mass_within_layers_mₑ": 0.3, "electron_density_of_states_mass_mₑ": 0.48, "effective_density_of_conduction_states_at_300_K_per_cm3": 8.4e+18, "conduction_bottom_at": "zone-boundary point k = (0, 0.5, 0)", "distance_to_the_next_conduction_band_eV": 2.54, "hole_mass_mₑ": 2.2, "hole_masses_by_direction_mₑ": {"at 16° from b": 1.1, "at 21° from the normal to the ab plane": 3.5, "at 21° from [10−1]": 4.5}, "hole_mass_within_layers_mₑ": 1.9, "hole_density_of_states_mass_mₑ": 2.9, "effective_density_of_valence_states_at_300_K_per_cm3": 1.2e+20, "valence_top_at": "zone-boundary point k = (0, 0, 0.5)", "distance_to_the_next_valence_band_eV": 0.76}, "structure": {"cell": {"a": 5.425, "b": 5.715, "c": 5.234, "alpha": 116.7, "beta": 87.05, "gamma": 102.76}, "sites": [["Au", "1a", 0, 0, 0], ["Au", "1e", 0.5, 0.5, 0], ["S", "2i", 0.0953, 0.4717, 0.1507], ["Cl", "2i", 0.3043, 0.1141, 0.355]], "relaxed_in": "r²SCAN+rVV10", "starting_structure": "a calculated one from the Alexandria database"}, "ground_state": {"method": "r²SCAN+rVV10", "program": "dft", "energy_above_hull_meV_per_atom": 16, "magnetic_order": "none"}, "notes_on_the_results": {"notes": ["The gap of these bands, 0.46 eV, is well under HSE06's with spin–orbit coupling, 1.06, so a light band's mass is probably too light.", "The remaining notes are on the crystal's structure and ground state.", "The crystal lies 16 meV per atom above another structure of this formula, one built by analogy with a form of AuOCl, in space group R-3.", "In r²SCAN+rVV10, a gap as narrow as this crystal's is often half the real one, or less."], "on_the_method": {"known_error": "These bands' gap is far from HSE06's, which our tests don't cover, and a light band's mass can then be off by a factor of two or more."}}, "run_times": {"this_property": ["r²SCAN+rVV10 single point with band energies, 5 runs (6 atoms, 180 k-points): from 7 s (bands at 291 k-points) to 12 s (bands at 320 k-points) on 16 vCPUs (AMD EPYC), summing to 43 s.", "BoltzTraP2, band interpolation and Boltzmann transport (6 atoms, 3 bands, 714 irreducible k-points): 13 s on 4 vCPUs (AMD EPYC).", "Together these used 12 vCPU-minutes."]}}